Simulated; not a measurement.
{"formula": "Re3Pd", "space_group": "P6_3/mmc", "property": "electric field gradients and quadrupole couplings", "method": {"name": "r²SCAN", "program": "our DFT code", "known_error": "In our tests on 74 crystals, 83 quadrupole couplings of various elements lay typically 10% from the measured ones, and within 25% four times in five, though small ones can be far off."}, "notes": ["The gradients are for atoms at rest. Vzz is the tensor's principal value of largest size. A coupling is the size of eQVzz/h, for the isotope's tabulated quadrupole moment Q (Stone, IAEA, INDC(NDS)-0833, 2021). The gradients are calculated with harder PAW data than usual, which can change the gradients at elements other than Re by about a tenth.", "Spin–orbit coupling is left out, which can move the gradients at and beside Re. In our tests it moved some heavy elements' by next to nothing, and Bi's in Bi₂Se₃ by over half.", "The gradient at Pd is what is left of large parts that cancel. In our repeats of gradients over 0.3 × 10²¹ V/m² that passed our other checks, our DFT code's and VASP's sizes differed by over a quarter at 3 of 36 sites of Pd and 12 of 55 of Pt."], "caution": "Some of these results are doubtful; see the notes after them.", "values": {"sites": {"Re": {"Vzz_1e21_V_per_m2": 11.1, "asymmetry": 0.84, "Vzz_axis": "at right angles to c (towards a neighbouring Pd)", "isotope": "187Re", "quadrupole_coupling_size_MHz": 521, "highest_NQR_line_MHz": 141}, "Pd": {"Vzz_1e21_V_per_m2": -1.46, "asymmetry": 0.0, "isotope": "105Pd", "quadrupole_coupling_size_MHz": 23.3, "highest_NQR_line_MHz": 6.99}}}, "structure": {"cell": {"a": 5.525, "c": 4.407}, "sites": [["Re", "6h", 0.8402, 0.6804, 0.25], ["Pd", "2c", "1/3", "2/3", 0.25]], "relaxed_in": "r²SCAN", "starting_structure": "a calculated one from the Materials Project"}, "ground_state": {"method": "r²SCAN", "program": "our DFT code", "energy_above_hull_meV_per_atom": 0, "magnetic_order": "none"}, "notes_on_the_results": {"notes": ["By Löwdin's projections, Re's d orbitals hold 5.95 electrons, and dxy + dx²−y² − (dxz + dyz)/2 − dz² is 0.00, with z along the axis of Vzz. These counts move charge from anions to cations, so they compare only between sites with like neighbours, and to about 0.03 electron. A positive imbalance makes Vzz more positive, but uneven p orbitals, which aren't counted, often outweigh it.", "At Pd, a coarser mesh of k-points may change the gradient by up to a quarter, or by 0.04 × 10²¹ V/m² where it is small.", "Where the asymmetry is near 1, Vzz's sign and axis say little."]}, "run_times": {"this_property": ["Our DFT code, r²SCAN single point with electric field gradients (8 atoms, 4,275 k-points, 800 eV cutoff): 25 s on 16 vCPUs (AMD EPYC).", "Our DFT code, r²SCAN single point with electric field gradients (8 atoms, 2,160 k-points, 800 eV cutoff): 1.8 min on 4 vCPUs (Intel Xeon).", "Our DFT code, r²SCAN single point (8 atoms, 891 k-points): 18 s on 4 vCPUs (Intel Xeon).", "Together these used 15 vCPU-minutes."]}}